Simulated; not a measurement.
{"formula": "Cs2GeSe3", "space_group": "C2/m", "property": "effective masses", "method": {"name": "r²SCAN+rVV10 without spin–orbit coupling or phonons, as the bare bands' conductivity masses, averaged over each edge's carriers at 300 K", "program": "The DFT code and BoltzTraP2 26.3.1", "known_error": "In our tests against HSE06 with spin–orbit coupling, r²SCAN's mean masses were 8% off for the electrons of 12 semiconductors and 13% off for the holes of nine, which were mostly too light."}, "notes": ["A carrier's mass is the harmonic mean over directions.", "The distance to the next band is the least at one k-point, among the states within 0.1 eV of the edge.", "Coordinates of k are in the reciprocal axes of the conventional cell.", "The remaining notes are on the crystal's structure and ground state.", "The gap in r²SCAN+rVV10 is typically 20 to 30% too narrow, by our tests."], "caution": "The crystal's structure or ground state is in some doubt; see the notes after the results.", "structure": {"cell": {"a": 14.064, "b": 7.387, "c": 10.24, "beta": 123.51}, "sites": [["Cs", "4i", 0.0847, 0, 0.3615], ["Cs", "4i", 0.2992, 0, 0.1783], ["Ge", "4i", 0.3844, 0, 0.8168], ["Se", "4g", 0, 0.2584, 0], ["Se", "4i", 0.2052, 0, 0.7722], ["Se", "4i", 0.3941, 0, 0.6]], "relaxed_in": "r²SCAN+rVV10", "starting_structure": "a calculated one from the Open Quantum Materials Database"}, "values": {"electron_mass_mₑ": 1.9, "electron_masses_by_direction_mₑ": {"at 21° from [101]": 1.3, "along b": 1.9, "along [10−1]": 3.5}, "electron_density_of_states_mass_mₑ": 1.8, "effective_density_of_conduction_states_at_300_K_per_cm3": 6.2e+19, "conduction_bottom_at": "zone-boundary point k = (1, 0, −0.5)", "distance_to_the_next_conduction_band_eV": 0.38, "hole_mass_mₑ": 2.1, "hole_masses_by_direction_mₑ": {"along b": 1.4, "at 17° from the normal to the ab plane": 2.3, "at 17° from a": 3.6}, "hole_density_of_states_mass_mₑ": 2.2, "effective_density_of_valence_states_at_300_K_per_cm3": 8e+19, "valence_top_at": "Γ", "distance_to_the_next_valence_band_eV": 0.02}, "ground_state": {"method": "r²SCAN+rVV10", "program": "dft", "energy_above_hull_meV_per_atom": 0, "magnetic_order": "none"}, "notes_on_the_results": {"notes": ["The remaining notes are on the crystal's structure and ground state.", "The crystal's relaxation began in space group P-1 with 12 atoms in the primitive cell, and ended within 0.03 Å of the higher symmetry of space group C2/m.", "Learned potentials relaxed some other structures of this formula and put them higher, and DFT didn't calculate them, so one may still be lower."]}, "run_times": {"this_property": ["r²SCAN+rVV10 single point with band energies, 5 runs (12 atoms, 3×3×3 k-mesh): from 16 s to 90 s (both of those: bands at 320 k-points) on 16 vCPUs, summing to 2.7 min.", "BoltzTraP2, band interpolation and Boltzmann transport (12 atoms, 8 bands, 551 irreducible k-points): 7 s on 4 vCPUs (Intel Xeon).", "Together these used 44 vCPU-minutes."]}}